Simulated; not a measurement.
{"formula": "MgCl2·12H2O", "space_group": "P2_1/c", "property": "relaxed structure and formation energy", "method": {"name": "r²SCAN+rVV10", "program": "dft", "known_error": "On molecular and organic crystals with hydrogen in our tests, none with a Hubbard U, it put 14 formation energies 0.1 eV per atom below their measured enthalpies, and made volumes 5% too small, on average. Its competing phases and elements may have used any of our builds. Put on one zero, their energies agreed within 0.13 meV per atom in nine of ten, but about one magnetic run in fifty ended in another state."}, "notes": ["The hull is built from a list of measured and predicted phases of these elements, in the same method. Most of those were relaxed by a learned potential and then loosely by DFT, which in a few left the potential's cell as it was.", "The formation energy leaves out zero-point energy, which matters with so much hydrogen.", "The cohesive energy is relative to free atoms, and not to free molecules.", "A label such as O1 counts that element's sites, in the structure's order.", "The formation energy is relative to hcp Mg, O₂ molecules, H₂ molecules and Cl₂ molecules.", "Our list of phases has no other structure of this formula, so none was compared.", "In a crystal of molecules, the gap in r²SCAN+rVV10 was typically 35 to 45% narrower than by G₀W₀ in our tests."], "values": {"formation_energy_eV_per_atom": -1.18, "energy_above_hull_meV_per_atom": 5, "cohesive_energy_eV_per_atom": 3.61, "band_gap_eV": 5.85, "gap_is_direct": false, "least_direct_gap_eV": 5.89, "density_g_per_cm3": 1.3, "volume_Å3_per_atom": 10.21, "magnetic_order": "none", "dimensions_of_bonding": 0, "is_polar": false, "nearest_neighbours_Å": {"O–H": 0.97, "Mg–O": 2.05, "H–Cl": 2.12}, "neighbours": {"Mg": "6 O (4 at 2.05 and 2 at 2.07 Å) [MgO₆ octahedron]", "O1, O3 and O4": "2 H at 0.97 to 0.98 Å (106 to 108° apart) and 1 Mg at 2.05 to 2.07 Å", "O2, O5 and O6": "2 H at 0.97 to 0.99 Å (104 to 106° apart)", "H1, H5, H9, H11 and H12": "1 O at 0.97 to 0.98 Å, facing 1 Cl at 2.12 to 2.25 Å (O–H···Cl 169 to 177°)", "H2, H4, H8 and H10": "1 O at 0.98 to 0.99 Å, facing 1 O at 1.70 to 1.74 Å (O–H···O 171 to 178°)", "H3": "1 O at 0.97 Å, facing 1 Cl at 2.25 Å (O–H···Cl 168°)", "H6 and H7": "1 O at 0.98 Å, facing 1 O at 1.75 to 1.78 Å (O–H···O 167 to 177°)", "Cl": "4 H at 2.12 to 2.20 Å"}, "lowest_mixture_of_other_formulas": [{"formula": "MgCl2·9H2O", "space_group": "C2/c", "share_of_atoms": 0.769, "formation_energy_eV_per_atom": -1.22, "structure_is_by_analogy": true}, {"formula": "H2O", "space_group": "R-3", "share_of_atoms": 0.231, "formation_energy_eV_per_atom": -1.067, "structure_is_from": "the Materials Project"}], "energy_above_that_mixture_meV_per_atom": 5}, "measured": ["Measured at 150 K: a = 7.350 Å, b = 14.419 Å, c = 8.795 Å and β = 116.62° (Hennings et al., Acta Crystallographica C, 2013; COD 2019270). The relaxed volume is 4.5% smaller. In the measured cell, the relaxed fractional coordinates put every atom but H within 0.12 Å of its measured place, and every H within 0.23 Å. A measured place of H is often rough, above all where it was found with X-rays, which hardly see H and put it too near the atom that it is bonded to.", "Measured: density 1240 kg/m³ (monoclinic).", "Measured: volume 10.68 Å³/atom (150 K, diffraction)."], "structure": {"cell": {"a": 7.312, "b": 14.123, "c": 8.702, "beta": 117.63}, "sites": [["Mg", "2a", 0, 0, 0], ["O", "4e", 0.0247, 0.1269, 0.1266], ["O", "4e", 0.1428, 0.1504, 0.469], ["O", "4e", 0.1961, 0.0563, 0.9162], ["O", "4e", 0.2481, 0.5519, 0.7166], ["O", "4e", 0.3504, 0.0112, 0.6917], ["O", "4e", 0.4251, 0.2109, 0.0867], ["H", "4e", 0.0194, 0.1668, 0.4794], ["H", "4e", 0.0726, 0.1337, 0.2519], ["H", "4e", 0.0786, 0.6757, 0.4288], ["H", "4e", 0.2382, 0.2046, 0.5163], ["H", "4e", 0.2442, 0.5946, 0.8023], ["H", "4e", 0.252, 0.0307, 0.8423], ["H", "4e", 0.2824, 0.1104, 0.978], ["H", "4e", 0.2668, 0.0577, 0.6012], ["H", "4e", 0.3221, 0.5503, 0.1347], ["H", "4e", 0.3935, 0.5387, 0.749], ["H", "4e", 0.4741, 0.7346, 0.4483], ["H", "4e", 0.5035, 0.2043, 0.2126], ["Cl", "4e", 0.2702, 0.6916, 0.0167]], "relaxed_in": "r²SCAN+rVV10", "before_relaxation": {"source": "a measured one from the Crystallography Open Database", "space_group": "P2_1/c", "cell": {"a": 7.35, "b": 14.419, "c": 8.795, "beta": 116.62}, "sites": [["Mg", "2a", 0, 0, 0], ["O", "4e", 0.0098, 0.1227, 0.1245], ["O", "4e", 0.1471, 0.1516, 0.4676], ["O", "4e", 0.2036, 0.0568, 0.9255], ["O", "4e", 0.2392, 0.5499, 0.7171], ["O", "4e", 0.3523, 0.0112, 0.69], ["O", "4e", 0.4347, 0.2097, 0.0927], ["H", "4e", 0.036, 0.1625, 0.47], ["H", "4e", 0.0531, 0.127, 0.2301], ["H", "4e", 0.076, 0.6647, 0.424], ["H", "4e", 0.236, 0.1927, 0.512], ["H", "4e", 0.236, 0.5846, 0.792], ["H", "4e", 0.243, 0.034, 0.858], ["H", "4e", 0.281, 0.1014, 0.976], ["H", "4e", 0.287, 0.049, 0.612], ["H", "4e", 0.332, 0.5418, 0.145], ["H", "4e", 0.362, 0.537, 0.747], ["H", "4e", 0.482, 0.729, 0.441], ["H", "4e", 0.4956, 0.208, 0.1996], ["Cl", "4e", 0.2631, 0.6902, 0.0126]]}}, "notes_on_the_results": {"notes": ["DFT reaches this structure both by itself and after a learned potential has taken the relaxation's first steps. No distortion of lower symmetry was looked for, except any that an order of spins or orbitals brings, so the crystal may be unstable against one.", "The strongest bonds, judged by their lengths, form separate MgO₆H₁₂ and H₂O groups and single Cl atoms, and the shortest contact between those is O–H at 1.70 Å. That joins two of one kind of part, and not parts of different kinds. Between atoms other than H it is O–O at 2.68 Å.", "The relaxed crystal is itself among the listed phases, one from the Materials Project, and the Materials Project or the COD lists a sample in its space group.", "No moments survive from a start with parallel spins.", "The band gap is indirect, from the zone-boundary point k = (0.5, 0, 0) to Γ. The least direct gap lies at Γ. Here k is in the reciprocal axes of the conventional cell."]}, "run_times": {"relaxation_and_ground_state": ["The learned potential PET-MAD, first guess at the structure, which DFT may not use (78 atoms): 24 s on 4 vCPUs (Intel Xeon).", "r²SCAN+rVV10 single point, 2 runs (78 atoms, 12 k-points, spin-polarised): 10 s each on 16 vCPUs (AMD EPYC).", "r²SCAN+rVV10 relaxation, 3 runs (78 atoms): from 12 s (8 k-points, 7 steps) to 30 s (60 k-points, 2 steps) on 16 vCPUs, summing to 59 s.", "r²SCAN+rVV10 single point with band energies, 2 runs (78 atoms, 12 k-points): 32 s (bands at 36 k-points) and 62 s (bands at 81 k-points) on 16 vCPUs (Intel Xeon).", "Together these used 48 vCPU-minutes."]}}